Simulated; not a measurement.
{"formula": "Tl2InCl3", "space_group": "Cmcm", "property": "relaxed structure and formation energy", "method": {"name": "r²SCAN+rVV10", "program": "our DFT code"}, "notes": ["The values with spin–orbit coupling rest on a further run, with no atom moved. All the others leave it out. In our tests on six compounds, our DFT code and VASP differed by 0.01 eV per atom on average in the coupling's effect on the formation energy.", "The hull is built from a list of measured and predicted phases of these elements, in the same method. Most of those were relaxed by a learned potential and then loosely by DFT, which in a few left the potential's cell as it was.", "Without spin–orbit coupling, which lowers free atoms of Tl, Pb, Bi and Po, the cohesive energy is too high.", "A label such as Cl1 counts that element's sites, in the structure's order.", "The formation energy is relative to hcp Tl, fcc In and Cl₂ molecules.", "Without spin–orbit coupling, the gap in r²SCAN+rVV10 of a halide of Tl or Pb is typically about 10% too narrow.", "With spin–orbit coupling a gap in r²SCAN+rVV10 is usually too narrow, so it needn't be nearer the real one than the gap without."], "caution": "Some of these results are doubtful; see the notes after them.", "structure": {"cell": {"a": 18.396, "b": 6.506, "c": 6.087}, "sites": [["Tl", "8g", 0.1627, 0.2926, 0.25], ["In", "4c", 0, 0.7299, 0.25], ["Cl", "4c", 0, 0.1465, 0.25], ["Cl", "8g", 0.1676, 0.8202, 0.25]], "relaxed_in": "r²SCAN+rVV10", "before_relaxation": {"source": "a calculated one from the Alexandria database", "space_group": "Cmcm", "cell": {"a": 19.39, "b": 6.546, "c": 6.463}, "sites": [["Tl", "8g", 0.1665, 0.2502, 0.25], ["In", "4c", 0, 0.7453, 0.25], ["Cl", "4c", 0, 0.1872, 0.25], ["Cl", "8g", 0.1664, 0.7577, 0.25]]}}, "values": {"formation_energy_eV_per_atom": -1.111, "energy_above_hull_meV_per_atom": 48, "cohesive_energy_eV_per_atom": 2.99, "band_gap_eV": 2.53, "gap_is_direct": true, "least_direct_gap_eV": 2.53, "density_g_per_cm3": 5.74, "volume_Å3_per_atom": 30.35, "magnetic_order": "none", "formation_energy_with_spin_orbit_eV_per_atom": -1.051, "band_gap_with_spin_orbit_eV": 2.32, "least_direct_gap_with_spin_orbit_eV": 2.32, "dimensions_of_bonding": 3, "is_polar": false, "nearest_neighbours_Å": {"In–Cl": 2.71, "Tl–Cl": 3.07}, "neighbours": {"Tl": "6 Cl at 3.07 to 3.43 Å [TlCl₆ octahedron, uneven bonds, angles 74 to 109°]", "In": "5 Cl (1 at 2.71, 2 at 3.14 and 2 at 3.15 Å)", "Cl1": "3 In (1 at 2.71 and 2 at 3.15 Å) and 2 Tl at 3.14 Å", "Cl2": "5 Tl (1 at 3.07, 3 at 3.13 and 1 at 3.43 Å) and 1 In at 3.14 Å"}, "lowest_mixture_of_other_formulas": [{"formula": "Tl3InCl6", "space_group": "P4_2/m", "share_of_atoms": 0.556, "formation_energy_eV_per_atom": -1.358, "structure_is_by_analogy": true}, {"formula": "TlCl", "space_group": "Pm-3m", "share_of_atoms": 0.333, "formation_energy_eV_per_atom": -1.214, "structure_is_from": "the Materials Project"}, {"formula": "In", "share_of_atoms": 0.111}], "energy_above_that_mixture_meV_per_atom": 48}, "notes_on_the_results": {"notes": ["DFT reaches this structure both by itself and after a learned potential has taken the relaxation's first steps. No distortion of lower symmetry was looked for, except any that an order of spins or orbitals brings, so the crystal may be unstable against one.", "The crystal's relaxation moved far from the starting structure.", "Through its 6 Cl, Tl shares edges with 8 Tl and 3 In, and corners with 5 Tl (Tl–Cl–Tl 145 to 177°) and 2 In. Through its 5 Cl, In shares edges with 6 Tl and 2 In, and corners with 4 Tl and 2 In (In–Cl–In 150°).", "Another structure of this formula, one from Alexandria in space group Cmc2_1, lies 20 meV per atom below the crystal. That structure has a formation energy of −1.131 eV per atom and 29.5 Å³ per atom, and is listed with 12 atoms in its primitive cell. On its own mesh of k-points, that structure's gap is 1.1 eV in r²SCAN+rVV10.", "No moments survive from a start with parallel spins.", "The band gap is direct, at a point near k = (0.5, 0.5, 0.4). Here k is in the reciprocal axes of the conventional cell."], "on_the_method": {"known_error": "On compounds with a large volume per atom in our tests, it missed measured formation enthalpies by 0.06 eV per atom and volumes by 1.7% on average. Its competing phases and elements may have used any of our builds. Put on one zero, their energies agreed within 0.13 meV per atom in nine of ten, but about one magnetic run in fifty ended in another state."}}, "run_times": {"relaxation_and_ground_state": ["The learned potential PET-MAD, first guess at the structure, which DFT may not use (12 atoms): 17 s on 4 vCPUs (AMD EPYC).", "Our DFT code, r²SCAN+rVV10 single point, 3 runs (12 atoms, 24 k-points): from 8 s to 23 s (spin-polarised) on 4 vCPUs (Intel Xeon), summing to 54 s.", "Our DFT code, r²SCAN+rVV10 relaxation, 2 runs (12 atoms): 17 s (15 k-points, 7 steps) and 24 s (24 k-points, 8 steps) on 4 vCPUs (Intel Xeon).", "Our DFT code, r²SCAN+rVV10 relaxation (12 atoms, 120 k-points, 2 steps): 10 s on 16 vCPUs (Intel Xeon).", "Our DFT code, r²SCAN+rVV10 single point with band energies (12 atoms, 24 k-points, bands at 53 k-points): 10 s on 16 vCPUs (Intel Xeon).", "Our DFT code, r²SCAN+rVV10 single point with band energies (12 atoms, 24 k-points, bands at 24 k-points): 14 s on 4 vCPUs (Intel Xeon).", "Our DFT code, r²SCAN+rVV10+SOC single point with band energies, 2 runs (12 atoms, 24 k-points): 12 s (with a search for the band edges over many further k-points) and 14 s (bands at 13 k-points) on 16 vCPUs (Intel Xeon).", "Together these used 21 vCPU-minutes."]}}